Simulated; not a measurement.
{"title": "The residual resistivity of CoSi2 (fluorite) with O between the sites, 2.9 for each 100 of all its sites", "composition, at.%": {"Co": 32.4, "Si": 64.8, "O": 2.8}, "the perfect crystal": "CoSi2 (fluorite), Fm-3m (225)", "series": ["The residual resistivity of CoSi2 (fluorite) with O between the sites", "The residual resistivity of CoSi2 (fluorite) with defects, about 3 for each 100 of all the crystal's sites", "The residual resistivity of conductors with O between the sites, about 3 for each 100 of all the crystal's sites"], "method": "The Kubo–Greenwood formula, summed by our own script on the levels and velocities of plane-wave PAW DFT in VASP 6.6.1, in r²SCAN, PBEsol and LDA, all on structures that PBEsol relaxed at 520 eV on 2×2×2 k-points. Each method has one self-consistent run on each cell, on 8 other inequivalent k-points, at 400 eV, with a Gaussian smearing of 0.1 eV and the PBE PAW datasets O, Si and Co. These cells have no spin, since PBEsol, begun with parallel moments, had kept none over 0.15 μB by the end of its relaxation, though its iterations can lose weak ones. A periodic cell conducts perfectly by itself, so each one's conductivity, as a mean over directions, was summed with an added scattering rate η of 0.1 to 0.5 eV (a Lorentzian's half width), and fitted to 1/(ρ + aη) + cη. The result is the cells' mean ρ, and the extrapolation is our own. The atoms are at rest, so it leaves out phonons, as well as grain boundaries, surfaces, spin–orbit coupling and localisation beyond the cell.", "structures found by": "Three supercells of different shapes each had 69 Co and 138 Si sites. In each, 6 O atoms were put at random, but at least 2.45 Å apart, on images of one place. That place is the lowest that the learned potential PET-MAD found for a lone one, by relaxing it from 5 holes and points between neighbours. Each cell was shaken and relaxed on PET-MAD, and PBEsol then relaxed its atoms and its cell. The disorder is frozen in, and wasn't annealed. We didn't calculate whether the crystal would hold so much, or would hold it in this form, so a real film may instead have other defects, clusters or a second phase.", "our tests": "We compared about 680 of our results with about 3 defects for each 100 sites, in PBEsol, with the dilute limit by another method and program, which they needn't match exactly. In hosts with ample carriers, about 530 defects with no spin gave a median of 0.99 times that limit, with four fifths between 0.78 and 1.22 times, and all between 0.3 and 2.5. Another 70 weak scatterers, whose limit is under 5 µΩ·cm, gave 0.8 to 2.3 times, and 34 that were run with spin 0.2 to 1.9. In semimetals and other hosts with few carriers, 46 gave 0.1 to 3.3 times. That leaves out the cases that we call unresolved and ten whose guests lay in another place, and no larger amount was compared. The functionals share these errors, so their spread is no bound on them.", "lab check": "This method narrowly passed its lab check on crystals. r²SCAN (or PBEsol, for three with moments) was off by a factor of 1.32 on average, where our limit for passing is 1.35, against the measured residual resistivities of 21 crystals with 2 to 26% of vacancies or solutes. It gave 0.6 to 1.3 times the measured value, but 3.5 times for one nitride whose perfect crystal is unstable. It put in the right order all ten pairs that differ only in amount, and whose measured values differ by over 20%. None had interstitials or exchanged atoms, and none was of NiAl, TiN, Ru, Mo, Rh or Ir.", "results": {"r²SCAN": {"the same from each cell alone, µΩ·cm": [24.0, 29.4, 29.3], "the same from η of 0.2 to 0.6 eV, µΩ·cm": 30.1, "the same for the perfect crystal, which should give zero, µΩ·cm": 0.3, "states at the Fermi level, per eV and atom": 0.28, "the perfect crystal's states there": 0.31}, "PBEsol": {"the same from each cell alone, µΩ·cm": [25.9, 29.5, 29.2], "the same from η of 0.2 to 0.6 eV, µΩ·cm": 30.7, "the same for the perfect crystal, which should give zero, µΩ·cm": 0.4, "states at the Fermi level, per eV and atom": 0.3, "the perfect crystal's states there": 0.34}, "LDA": {"the same from each cell alone, µΩ·cm": [25.7, 29.3, 28.9], "the same from η of 0.2 to 0.6 eV, µΩ·cm": 30.5, "the same for the perfect crystal, which should give zero, µΩ·cm": 0.4, "states at the Fermi level, per eV and atom": 0.3, "the perfect crystal's states there": 0.34}}, "the methods' range, as % of their mean": 2, "the resistivity over the number of defects for each 100 of all the sites, µΩ·cm": {"r²SCAN": 9.5, "PBEsol": 9.7, "LDA": 9.7}, "each element's rough share of the states at the Fermi level within the atoms' spheres, in r²SCAN, %": {"Co": 78, "Si": 22, "O": 1}, "the relaxed cells, in PBEsol": {"density, g/cm³": 5.04, "the perfect crystal's density, g/cm³": 5.09, "swelling over the perfect crystal with as many sites, % by volume (unsure by 0.5 points or more)": 2.2, "a guest's mean number of host atoms within 1.25 times its distance from the second nearest": {"Si": 2.0, "Co": 2.0}, "the largest principal strain of any cell against the perfect crystal, at equal volumes, % (unsure by up to 2 points)": 0.7, "rms move of the atoms from their sites, Å": 0.1, "shortest and typical distance from an atom of the first element to the nearest of the second, Å": {"O–O": [2.54, 4.81], "O–Co": [1.9, 1.98], "O–Si": [1.67, 1.68], "Co–Co": [3.6, 3.73], "Co–Si": [2.13, 2.27], "Si–Si": [2.43, 2.63]}}, "the first cell": {"vectors, Å": [[5.358, -8.066, 8.017], [-10.699, -8.067, -2.684], [8.003, -8.062, -10.662]], "atoms, Å": [["O", -2.69, -14.78, -11.98], ["O", -3.92, -16.13, 1.25], ["O", 2.73, -4.13, -1.21], ["O", -6.59, -8.07, -4.09], ["O", 6.95, -18.93, -3.89], ["O", -4.3, -5.25, -1.44], ["Si", 1.27, -14.85, -9.23], ["Si", 3.98, -12.09, -6.66], ["Si", 3.96, -12.07, -9.3], ["Si", 6.63, -9.39, -6.64], ["Si", 6.63, -9.42, -9.33], ["Si", -1.34, -14.78, -9.29], ["Si", 1.31, -17.49, -6.64], ["Si", 3.98, -14.78, -3.98], ["Si", 3.99, -14.78, -6.64], ["Si", 6.66, -12.07, -3.99], ["Si", 6.65, -12.09, -6.65], ["Si", -1.36, -17.47, -6.66], ["Si", -1.38, -17.5, -9.32], ["Si", 1.32, -14.8, -6.62], ["Si", 3.98, -17.46, -3.97], ["Si", 6.63, -14.76, -1.32], ["Si", 6.66, -14.7, -3.99], ["Si", 9.33, -12.08, -1.31], ["Si", 9.34, -12.09, -3.99], ["Si", 1.32, -17.47, -3.98], ["Si", 6.66, -17.43, -1.27], ["Si", 3.97, -6.72, -6.66], ["Si", 9.24, -14.77, -1.32], ["Si", 1.31, -20.15, -1.31], ["Si", 1.28, -20.12, -3.98], ["Si", 3.97, -17.46, -1.29], ["Si", -1.37, -12.1, -9.28], ["Si", 1.3, -9.39, -6.66], ["Si", -1.35, -14.84, -6.65], ["Si", 1.32, -12.1, -4.0], ["Si", 1.32, -12.11, -6.63], ["Si", 3.99, -9.41, -4.0], ["Si", 3.99, -9.42, -6.65], ["Si", -4.02, -14.8, -6.67], ["Si", -4.06, -14.81, -9.3], ["Si", -1.37, -12.09, -6.65], ["Si", 1.33, -14.8, -3.99], ["Si", 3.98, -12.09, -1.34], ["Si", 3.99, -12.1, -3.99], ["Si", 6.69, -9.42, -1.32], ["Si", 6.68, -9.43, -4.0], ["Si", -1.34, -14.8, -3.99], ["Si", 1.32, -17.48, -1.31], ["Si", 3.98, -14.79, 1.32], ["Si", 3.99, -14.78, -1.33], ["Si", 6.65, -12.11, 1.31], ["Si", 6.67, -12.1, -1.33], ["Si", -1.35, -17.48, -1.33], ["Si", -1.35, -17.49, -3.99], ["Si", 1.31, -14.8, -1.31], ["Si", 6.68, -14.8, 1.34], ["Si", -6.68, -12.14, -6.76], ["Si", 9.37, -12.14, 1.33], ["Si", -4.03, -9.42, -6.68], ["Si", -3.99, -12.15, -6.69], ["Si", -1.34, -9.41, -4.02], ["Si", -1.34, -9.43, -6.67], ["Si", 1.31, -6.76, -4.03], ["Si", -1.3, -12.13, -4.01], ["Si", 1.33, -9.39, -1.35], ["Si", 1.32, -9.43, -4.01], ["Si", 4.05, -6.82, -1.34], ["Si", 4.02, -6.78, -4.02], ["Si", -3.88, -12.12, -4.0], ["Si", -1.34, -14.79, -1.34], ["Si", 1.36, -12.06, 1.29], ["Si", 1.34, -12.1, -1.34], ["Si", 4.01, -9.38, 1.29], ["Si", 4.0, -9.43, -1.35], ["Si", -3.98, -14.76, -1.38], ["Si", -3.99, -14.83, -4.02], ["Si", -1.3, -12.09, -1.33], ["Si", 1.35, -14.8, 1.32], ["Si", 4.03, -12.09, 3.94], ["Si", 4.02, -12.11, 1.3], ["Si", 6.71, -9.74, 4.01], ["Si", 6.67, -9.46, 1.3], ["Si", -1.29, -14.69, 1.29], ["Si", 1.31, -4.18, -4.05], ["Si", -6.55, -9.75, -3.88], ["Si", -1.3, -17.59, 1.3], ["Si", -3.95, -6.72, -4.06], ["Si", -3.93, -9.48, -4.02], ["Si", -1.33, -6.72, -1.36], ["Si", -1.34, -6.74, -4.04], ["Si", 1.06, -4.01, -1.29], ["Si", -3.99, -12.1, -1.35], ["Si", -1.31, -9.37, 1.33], ["Si", -1.32, -9.41, -1.33], ["Si", 1.35, -6.69, 1.31], ["Si", 1.29, -6.76, -1.35], ["Si", -6.62, -12.1, -1.3], ["Si", -6.34, -12.4, -4.24], ["Si", -3.95, -9.49, -1.32], ["Si", -1.32, -12.05, 1.33], ["Si", 1.41, -9.32, 3.91], ["Si", 1.34, -9.38, 1.31], ["Si", 3.98, -6.65, 3.98], ["Si", 4.0, -6.71, 1.32], ["Si", -3.97, -11.98, 1.36], ["Si", -1.36, -14.45, 3.93], ["Si", -3.77, -3.66, -1.62], ["Si", 1.38, -12.02, 3.89], ["Si", 4.01, -9.39, 6.66], ["Si", 3.99, -9.42, 3.98], ["Si", -4.01, -14.73, 3.96], ["Si", -4.07, -14.45, 1.26], ["Si", -1.28, -11.97, 3.98], ["Si", -9.39, -9.44, -3.99], ["Si", -6.58, -6.87, -1.25], ["Si", -6.67, -9.47, -1.27], ["Si", 4.0, -14.82, -9.26], ["Si", -3.96, -6.93, -1.34], ["Si", 6.62, -12.08, -9.31], ["Si", -1.38, -4.03, -1.33], ["Si", -9.38, -9.45, -1.31], ["Si", -4.0, -9.37, 1.35], ["Si", 6.66, -14.75, -6.66], ["Si", -1.35, -6.7, 1.35], ["Si", 9.32, -12.07, -6.66], ["Si", 1.26, -4.02, 1.4], ["Si", 1.33, -17.49, -9.3], ["Si", 4.0, -20.12, -6.65], ["Si", 6.69, -17.23, -4.01], ["Si", -1.33, -9.3, 3.96], ["Si", 9.34, -14.73, -4.0], ["Si", 1.34, -6.68, 3.99], ["Si", 1.3, -20.13, -6.66], ["Si", -6.7, -12.08, 1.33], ["Si", 3.99, -17.47, -6.63], ["Si", 6.38, -20.51, -3.67], ["Si", 3.95, -9.4, -9.33], ["Si", 9.39, -17.3, -3.98], ["Si", 11.69, -14.73, -1.26], ["Si", 12.0, -14.75, -4.01], ["Si", 3.93, -20.1, -3.96], ["Si", -1.03, -14.9, -12.09], ["Si", 1.29, -12.11, -9.2], ["Co", -0.03, -16.17, -10.63], ["Co", 2.55, -13.52, -10.48], ["Co", 5.29, -10.73, -10.66], ["Co", -0.03, -18.82, -8.0], ["Co", 2.65, -16.16, -7.95], ["Co", 5.31, -13.43, -7.98], ["Co", 7.95, -10.73, -7.97], ["Co", 2.65, -18.81, -5.32], ["Co", 5.32, -16.12, -5.31], ["Co", 8.0, -13.42, -5.33], ["Co", 5.29, -18.8, -2.56], ["Co", 7.99, -16.09, -2.65], ["Co", 10.67, -13.42, -2.65], ["Co", -2.71, -13.37, -10.59], ["Co", -2.7, -16.15, -8.01], ["Co", -0.04, -13.46, -7.93], ["Co", 2.64, -10.73, -7.97], ["Co", 5.3, -8.07, -7.99], ["Co", -0.01, -16.15, -5.31], ["Co", 2.66, -13.45, -5.32], ["Co", 5.32, -10.76, -5.32], ["Co", -0.02, -18.82, -2.65], ["Co", 2.65, -16.13, -2.64], ["Co", 5.32, -13.42, -2.66], ["Co", 8.01, -10.76, -2.65], ["Co", 5.32, -16.11, 0.02], ["Co", 7.99, -13.44, 0.02], ["Co", -5.36, -13.47, -8.02], ["Co", -2.7, -10.75, -7.99], ["Co", -2.66, -13.48, -5.34], ["Co", -0.01, -10.76, -5.34], ["Co", 2.65, -8.08, -5.34], ["Co", -2.67, -16.15, -2.65], ["Co", 0.01, -13.46, -2.66], ["Co", 2.65, -10.75, -2.67], ["Co", 5.36, -8.1, -2.68], ["Co", -0.04, -16.14, 0.03], ["Co", 2.66, -13.44, -0.01], ["Co", 5.33, -10.76, -0.02], ["Co", 5.32, -13.48, 2.64], ["Co", 8.01, -10.81, 2.65], ["Co", -5.33, -10.82, -5.35], ["Co", -2.69, -8.09, -5.37], ["Co", -5.31, -13.47, -2.68], ["Co", -2.62, -10.78, -2.67], ["Co", -0.03, -8.08, -2.69], ["Co", 2.68, -5.49, -2.74], ["Co", -2.66, -13.4, -0.01], ["Co", 0.02, -10.73, 0.0], ["Co", 2.67, -8.04, -0.02], ["Co", -2.64, -16.14, 2.65], ["Co", 0.04, -13.41, 2.65], ["Co", 2.71, -10.72, 2.6], ["Co", 5.29, -8.05, 2.6], ["Co", 5.34, -10.78, 5.33], ["Co", -8.05, -10.72, -2.57], ["Co", -5.23, -8.13, -2.61], ["Co", -2.62, -5.35, -2.76], ["Co", -5.31, -10.75, 0.02], ["Co", -2.66, -8.04, 0.01], ["Co", -0.04, -5.37, 0.0], ["Co", -5.35, -13.39, 2.67], ["Co", -2.65, -10.7, 2.68], ["Co", 0.02, -8.0, 2.64], ["Co", 2.67, -5.34, 2.65], ["Co", -2.65, -13.42, 5.34], ["Co", 0.13, -10.6, 5.19], ["Co", 2.71, -8.01, 5.31], ["Co", 5.37, -8.11, 7.94]]}, "run_times": ["relaxations with the learned potential PET-MAD, and not DFT, 5 runs (55 to 213 atoms): 42 to 86 s each on 4 vCPUs (AMD EPYC).", "PBEsol test for moments, in VASP, 4 runs (207 to 213 atoms): 1,741 to 3,757 s each on 32 vCPUs (AMD EPYC, Intel Xeon).", "PBEsol relaxation, in VASP, 5 runs (207 to 213 atoms): 954 to 5,417 s each on 32 vCPUs (AMD EPYC, Intel Xeon).", "r²SCAN single point with optical matrix elements, in VASP, 6 runs (207 to 213 atoms): 1,421 to 3,673 s each on 32 vCPUs (AMD EPYC, Intel Xeon).", "PBEsol single point with optical matrix elements, in VASP, 6 runs (207 to 213 atoms): 939 to 2,719 s each on 32 vCPUs (AMD EPYC, Intel Xeon).", "LDA single point with optical matrix elements, in VASP, 6 runs (207 to 213 atoms): 1,078 to 3,208 s each on 32 vCPUs (AMD EPYC)."]}